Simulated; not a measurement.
{"formula": "Fe4Pd5Cu", "space_group": "P4/mmm", "property": "Bader charges", "method": {"name": "r²SCAN, with Bader's analysis of the density", "program": "our DFT code", "known_error": "In our tests on over 100 crystals, our DFT code's and VASP's mean charges of an element differed by 0.01 e in the median, and by about 0.3 e at most, in perchlorates, where our DFT code's match a calculation with all the electrons."}, "notes": ["Sites are numbered by element in the order of the structure's list, and are given only where an element's atoms differ by 0.05 e or more.", "A Bader charge is not an oxidation state: in a salt it's usually smaller, and in an alloy it also counts how the atoms share the space.", "Our own script averages the atoms' charges, and gives any maximum of the density on a bond between two like atoms of a non-metal or metalloid to those atoms.", "Electrons between the atoms, as in an electride, count as an atom's unless the density has a maximum there.", "The remaining notes are on the crystal's structure and ground state.", "r²SCAN puts the magnetic metals Cr, Fe and Co too low in energy beside many of their compounds, so one that has been made can seem unstable, most of all where that element is among its competing phases.", "r²SCAN can give a metal moments that are too large, or that the real one lacks, and can choose the wrong order."], "values": {"mean_charges_e": {"Fe": 0.6, "Pd": -0.52, "Cu": 0.2}, "charges_of_unlike_sites_e": {"Pd1": -0.58, "Pd2": -0.58, "Pd3": -0.42}, "mean_basin_volumes_Å3": {"Fe": 11.1, "Pd": 16.2, "Cu": 11.2}}, "structure": {"cell": {"a": 2.726, "c": 18.346}, "sites": [["Fe", "2g", 0, 0, 0.1011], ["Fe", "2g", 0, 0, 0.3033], ["Pd", "1c", 0.5, 0.5, 0], ["Pd", "2h", 0.5, 0.5, 0.2021], ["Pd", "2h", 0.5, 0.5, 0.4019], ["Cu", "1b", 0, 0, 0.5]], "relaxed_in": "r²SCAN", "starting_structure": "a calculated one from the Alexandria database"}, "ground_state": {"method": "r²SCAN", "program": "our DFT code", "energy_above_hull_meV_per_atom": 20, "magnetic_order": "ferromagnetic"}, "run_times": {"this_property": ["Our DFT code, r²SCAN single point with Bader charges (10 atoms, 676 k-points, spin-polarised): 37 s on 16 vCPUs (AMD EPYC)."]}}